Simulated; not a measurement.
{"formula": "AcAgSeS", "space_group": "R-3m", "property": "refractive index and optical absorption", "method": {"name": "r²SCAN+rVV10 by independent particles, moved to HSE06's gap, without excitons, local fields, phonons or spin–orbit coupling", "program": "dft", "known_error": "In our tests on 54 crystals with direct gaps over 1.2 eV, it missed the refractive index measured below the gap by 3% on average, while Abbe numbers were about a quarter too high, and absorption near the edge was often only half the measured."}, "notes": ["The onsets share the error of HSE06's gap. In our tests on 80 compounds of Cu or Ag, HSE06 missed the measured gap by 0.35 eV on average, and was usually too narrow.", "The remaining notes are on the crystal's structure and ground state.", "r²SCAN+rVV10 puts Cu's and Ag's filled d levels too high, so such a compound's gap is typically 0.6 to 1.1 eV too narrow, and can close."], "caution": "Some of these results are doubtful; see the notes after them.", "structure": {"cell": {"a": 4.703, "c": 33.836}, "sites": [["Ag", "6c", 0, 0, 0.1949], ["Ac", "6c", 0, 0, 0.3921], ["Se", "6c", 0, 0, 0.1147], ["S", "6c", 0, 0, 0.3022]], "relaxed_in": "r²SCAN+rVV10", "starting_structure": "a calculated one from the Alexandria database"}, "values": {"refractive_index_at_long_wavelengths": 2.55, "electronic_permittivity": 6.51, "refractive_index_at_589_nm": 2.78, "refractive_index_at_589_nm_by_polarisation": {"across c": 2.81, "along c": 2.71}, "birefringence_at_long_wavelengths": 0.058, "birefringence_at_589_nm": 0.102, "abbe_number": null, "onset_of_direct_absorption_at_1_per_μm_eV": 2.4, "onset_above_band_gap_eV": 0.07, "onset_of_direct_absorption_at_10_per_μm_eV": 3.04, "direct_absorption_at_589_nm_per_μm": 0, "efficiency_of_an_ideal_solar_cell_0.5_μm_thick_by_direct_absorption_percent": 13.9}, "ground_state": {"method": "r²SCAN+rVV10", "program": "dft", "energy_above_hull_meV_per_atom": 64, "magnetic_order": "none"}, "notes_on_the_results": {"notes": ["Every transition is moved up by 0.52 eV, which makes the least direct gap 2.38 eV, as in HSE06. The band gap in HSE06 is 2.33 eV, and without phonons nothing is absorbed between the two.", "The transition across r²SCAN+rVV10's least direct gap, at Γ, is allowed: its Kane energy 2|p|²/m is 4.69 eV, as a mean over polarisations (5.5 across c and 3.0 along c). That is summed over the 3 transitions within about 0.03 eV of the lowest.", "The polarisations' onsets lie close together: their spread, from where one reaches 1 per μm to where all do, is 0.02 eV.", "Up to 9 eV, the mean ε₂, smoothed by 0.1 eV, has peaks of 8.0 at 4.8 eV and 11 at 6.1 eV.", "The mean index rises by 0.2395 from 656 to 486 nm, for an Abbe number of 7.4, which doesn't count, since the crystal absorbs at or near those wavelengths.", "Sunlight (AM1.5G) offers 8.5 mA/cm² above the band gap of 2.33 eV, of which a film 500 nm thick on a mirror, with no reflection at its front, absorbs 7.4 by direct transitions. With only the radiative loss of a perfect absorber with that gap, a film's efficiency would be 13.9%.", "Spin–orbit coupling, which is left out, narrows the least direct gap by 0.11 eV, and may move the onsets by as much."]}, "run_times": {"this_property": ["HSE06 single point with band energies (8 atoms, 49 k-points, bands at 5 k-points): 39 s on 16 vCPUs (Intel Xeon).", "r²SCAN+rVV10 single point with independent-particle optics, 2 runs (8 atoms, 100 k-points): 54 s (1 k-point for the optics, 39 empty bands) and 8.5 min (64 empty bands, k·p interpolation between the k-points) on 4 vCPUs (Intel Xeon).", "Together these used 48 vCPU-minutes."]}}